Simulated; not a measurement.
{"formula": "CuAgAu3", "space_group": "C2/m", "property": "optical response and colour of a metal", "method": {"name": "r²SCAN", "program": "dft", "known_error": "In our tests on 21 metals, its reflectance near 633 nm missed the measured one by 4 percentage points in the median, but by 19 to 28 in copper, TiN and AuAl₂, and in an earlier test by 38 in VN."}, "notes": ["The spectrum is that of independent particles, without local fields or spin–orbit coupling. The free electrons' damping isn't calculated, but taken as 0.1 eV. The transitions between bands are smeared by 0.1 eV, and their lifetimes, which would smooth peaks and dips, are left out.", "A reflectance is a flat surface's at normal incidence, and the colour is that of its mirror reflection in daylight. They and ε are means over polarisations. The film is free-standing and has that mean ε, and the sunlight is AM1.5G. The sphere is far smaller than the wavelength, and a value for a range is a mean over photon energy.", "r²SCAN puts the filled d bands of Cu, Ag and Au too high, so any transitions from them begin too low, in a true metal by some tenths of an eV.", "The lowest plasmon is taken as the first energy at which ε₁ rises through zero with an ε₂ under 2, or under 5 if that zero is sharp."], "caution": "The crystal's structure or ground state is in some doubt; see the notes after the results.", "values": {"unscreened_plasma_energy_of_free_electrons_eV": 7.67, "least_unscreened_plasma_energy_over_polarisations_eV": 7.48, "polarisation_of_plasmon_and_onset": "none, as they are those of the mean ε", "lowest_plasmon_eV": null, "interband_onset_eV": null, "reflectance_percent": {"450 nm": 53, "550 nm": 65, "633 nm": 74, "650 nm": 76}, "permittivity_at_633_nm": {"ε1": -11, "ε2": 7.8}, "interband_ε2": {"0.5 eV": 77, "0.75 eV": 29, "1 eV": 12, "1.25 eV": 7.2, "1.5 eV": 5.3, "2 eV": 7.1, "3 eV": 6.9, "5 eV": 4.4}, "plasmonic_quality_−ε1/ε2_at_633_nm": 1.4, "colour_CIELAB": {"L*": 85, "a*": 2, "b*": 11, "C*": 11}, "sunlight_absorbed_by_an_opaque_piece_percent": 22, "daylight_through_a_10_nm_film_percent": 42, "width_of_hyperbolic_range_eV": 0.0, "absorption_of_a_small_sphere_in_water_um2_per_um3": {"400 to 700 nm": 29, "700 to 1350 nm": 1.8}, "mean_interband_ε2_from_800_to_2500_nm": 21}, "structure": {"cell": {"a": 17.265, "b": 2.821, "c": 7.264, "beta": 110.52}, "sites": [["Cu", "4i", 0.1126, 0, 0.4791], ["Ag", "4i", 0.1748, 0, 0.9032], ["Au", "4i", 0.2481, 0, 0.328], ["Au", "4i", 0.4097, 0, 0.872], ["Au", "4i", 0.4706, 0, 0.3003]], "relaxed_in": "r²SCAN", "starting_structure": "a calculated one from the Alexandria database"}, "ground_state": {"method": "r²SCAN", "program": "dft", "energy_above_hull_meV_per_atom": 55, "magnetic_order": "none"}, "notes_on_the_results": {"notes": ["The free electrons' plasma energy is 7.67 eV (7.9 along b, 7.6 at 6° from a and 7.5 nearly perpendicular to the ab plane). The mean ε₁ first rises through zero at 6.08 eV, but with an ε₂ of 3.8 that is too damped to count as a plasmon. With such a loss a zero counts only if its width is under a fifth of its energy, and this one's width is more than that energy. The mean ε has no plasmon up to 23 eV.", "Up to 8 eV, the mean ε₂ of the transitions between bands has a local peak of 7.3 at 2.2 eV. It is already over 1 at 0.3 eV, the lowest energy that is looked at, so no onset is given.", "At 633 nm, depending on the polarisation, the reflectance runs from 72 to 76%, a contrast of 5 points by the unrounded values.", "The absorption of a small sphere of it in water has no strong, clear peak between 0.5 and 5 eV, but rises to 90 μm² per μm³ by 5 eV. The sphere's plasmon needs ε₁ near −3.5 and a small ε₂.", "From 5.57 eV to 6.58 eV, ε₁ is negative for one polarisation and positive for another. But to count as hyperbolic it has to be larger in size than ε₂ in both, and no such range is 0.05 eV wide. Within that stretch it comes nearest at 6.02 eV, where ε is −0.20 + 3.8i at 7° from c and 0.21 + 3.9i nearly perpendicular to the bc plane.", "The remaining notes are on the crystal's structure and ground state.", "The crystal's relaxation moved far from the starting structure."]}, "run_times": {"this_property": ["r²SCAN single point with independent-particle optics (10 atoms, 405 k-points, 149 bands, k·p interpolation between the k-points): 91 s on 16 vCPUs (Intel Xeon)."]}}